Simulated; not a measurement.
{"formula": "Sc3InC2", "space_group": "P6_3/mmc", "property": "plasma frequency and Fermi velocity", "method": {"name": "r²SCAN", "program": "The DFT code and BoltzTraP2 26.3.1", "known_error": "In our tests on 28 metals, its plasma frequencies missed the measured ones by 13% in the median and were mostly too high, most of all in the magnets Fe and FeSn, at 1.7 and 2.6 times the measured."}, "notes": ["BoltzTraP2 interpolated the bands from 4375 irreducible k-points. The sums over the Fermi surface are at 300 K, without spin–orbit coupling, averaged over magnetic domains. The plasma frequency is Drude's, unscreened. All electrons are taken to have one mean free path λ, which isn't calculated. Correlations that make electrons heavier are left out.", "These are the figures of the magnetic order that is given, and can change much with that order.", "The remaining notes are on the crystal's structure and ground state.", "r²SCAN can give a metal moments that are too large, or that the real one lacks, and can choose the wrong order."], "caution": "The crystal's structure or ground state is in some doubt; see the notes after the results.", "structure": {"cell": {"a": 3.358, "c": 21.155}, "sites": [["Sc", "2a", 0, 0, 0], ["Sc", "4f", "1/3", "2/3", 0.1174], ["In", "2b", 0, 0, 0.25], ["C", "4f", "1/3", "2/3", 0.5685]], "relaxed_in": "r²SCAN", "starting_structure": "a calculated one from the Open Quantum Materials Database"}, "values": {"plasma_frequency_eV": 3.71, "rms_fermi_velocity_1e5_m_per_s": 6.48, "resistivity_times_mean_free_path_1e-16_ohm_m2": 31.1, "lowest_plasma_frequency_eV": 0.64, "highest_plasma_frequency_eV": 4.52, "resistivity_times_mean_free_path_along_best_axis_1e-16_ohm_m2": 21.5, "resistivity_times_mean_free_path_along_worst_axis_1e-16_ohm_m2": 267}, "ground_state": {"method": "r²SCAN", "program": "dft", "energy_above_hull_meV_per_atom": 80, "magnetic_order": "antiferromagnetic"}, "notes_on_the_results": {"notes": ["The plasma frequency is 4.52 eV in the ab plane and 0.64 along c, with a root mean square of 3.71. On their own k-mesh, these sums have 0.22 states per eV and atom at the Fermi level.", "The resistivity times λ is 21.5 × 10⁻¹⁶ Ω m² in the ab plane and 267 along c, with a harmonic mean of 31.1.", "The remaining notes are on the crystal's structure and ground state.", "In its magnetic order, a distortion shifts atoms by up to 0.06 Å, which is averaged out in the structure that is given."]}, "run_times": {"this_property": ["r²SCAN single point with band energies, 21 runs (24 atoms, 384 k-points, spin-polarised): from 62 s (bands at 329 k-points) to 5.5 min (bands at 547 k-points) on 16 vCPUs, summing to 41 min.", "BoltzTraP2, band interpolation and Boltzmann transport, 5 runs (24 atoms, 24 bands): from 8 s (48 irreducible k-points) to 28 s (1,587 irreducible k-points) on 4 vCPUs (Intel Xeon), summing to 75 s.", "BoltzTraP2, band interpolation and Boltzmann transport (24 atoms, 24 bands, 4,375 irreducible k-points): 84 s on 32 vCPUs (AMD EPYC).", "Together these used 12 vCPU-hours."]}}